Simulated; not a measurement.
{"formula": "Rb2NaAmCl6", "space_group": "C2/m", "property": "electric field gradients and quadrupole couplings", "method": {"name": "r²SCAN+rVV10", "program": "dft", "known_error": "In our tests on 74 crystals, none a known magnet or with a U, 83 quadrupole couplings lay typically 10% from the measured ones, but small ones can be far off, and in four salts with nearly degenerate d orbitals Fe's Mössbauer splittings were mostly 1.6 to 3 times too large."}, "notes": ["The gradients are for atoms at rest. Vzz is the tensor's principal value of largest size. A coupling is the size of eQVzz/h, for the isotope's tabulated quadrupole moment Q (Stone, IAEA, INDC(NDS)-0833, 2021). A site's number counts its element's sites in the structure's order.", "Spin–orbit coupling is left out, which can move the gradients at and beside Am. In our tests it moved some heavy elements' by next to nothing, and Bi's in Bi₂Se₃ by over half.", "The gradients are those of the magnetic state, whose order, uneven filling of the orbitals or slight distortion can give a site a gradient or an asymmetry that the structure's symmetry forbids. Where it makes a site's atoms differ, the largest is given. An NQR line leaves out the hyperfine field of that order, which would split it.", "The remaining notes are on the crystal's structure and ground state.", "Nearly all the compounds of Am from which the hull is built are copies of like elements' compounds, so a missing competing phase is likelier than usual.", "A partly filled 5f shell has several states in r²SCAN, and a calculation can end in one that is up to 0.1 eV per atom above the lowest, with another gap and another ranking of the magnetic orders. An order of the 5f electrons can distort a crystal far more here than it really does: in our tests it strained a cubic one by 3.5%. In our tests against measurement, r²SCAN bound trivalent americium too weakly, by about 0.8 eV for each Am atom, and tetravalent by 0.4. So it can make americium divalent where it really isn't.", "The ground state's moments on americium are the spins alone, without the orbital moments that spin–orbit coupling brings. In trivalent americium, the usual kind, the orbital moment cancels the spin, so americium may really have no moment.", "r²SCAN puts the filled 5f levels of americium too high and the empty ones too low, so the real gap may be much wider than r²SCAN's, as it was by 1.5 to 2 eV in our tests of three dioxides.", "With spin–orbit coupling a gap in r²SCAN+rVV10 is usually too narrow, so it needn't be nearer the real one than the gap without.", "r²SCAN+rVV10 can choose the wrong magnetic order, or give one to a crystal that really has none."], "caution": "The crystal's structure or ground state is in some doubt; see the notes after the results.", "values": {"sites": {"Rb": {"Vzz_1e21_V_per_m2": -2.07, "asymmetry": 0.43, "isotope": "87Rb", "quadrupole_coupling_size_MHz": 6.68, "highest_NQR_line_MHz": 3.44}, "Na": {"Vzz_1e21_V_per_m2": 0.166, "asymmetry": 0.63, "isotope": "23Na", "quadrupole_coupling_size_MHz": 0.418, "highest_NQR_line_MHz": 0.222}, "Am": {"Vzz_1e21_V_per_m2": null}, "Cl1": {"Vzz_1e21_V_per_m2": 3.58, "asymmetry": 0.24, "Vzz_axis": "at 13° to its shortest bond (to Am)", "isotope": "35Cl", "quadrupole_coupling_size_MHz": 7.08, "highest_NQR_line_MHz": 3.57}, "Cl2": {"Vzz_1e21_V_per_m2": 2.92, "asymmetry": 0.13, "Vzz_axis": "at 17° to its shortest bond (to Am)", "isotope": "35Cl", "quadrupole_coupling_size_MHz": 5.77, "highest_NQR_line_MHz": 2.89}}}, "structure": {"cell": {"a": 13.027, "b": 7.371, "c": 7.691, "beta": 126.04}, "sites": [["Rb", "4i", 0.2537, 0, 0.7614], ["Na", "2a", 0, 0, 0], ["Am", "2d", 0, 0.5, 0.5], ["Cl", "4i", 0.2501, 0, 0.3355], ["Cl", "8j", 0.0469, 0.2511, 0.7942]], "relaxed_in": "r²SCAN+rVV10", "starting_structure": "a guess, made by putting other elements into another crystal's structure, with its cell estimated from like compounds, by learned potentials and a fit to DFT's volumes"}, "ground_state": {"method": "r²SCAN+rVV10", "program": "dft", "energy_above_hull_meV_per_atom": 38, "magnetic_order": "antiferromagnetic", "kind_of_order_is_decided_in_this_method": false}, "notes_on_the_results": {"notes": ["In 10²¹ V/m², Vzz comes out as −11.2 (asymmetry 0.49) at Am. That isn't given as a value, since the f shell may be partly filled, and this calculation can't be relied on for which of its orbitals are filled.", "By Löwdin's projections, Cl1's p orbital along the axis of Vzz holds 1.81 electrons, and the two across it 1.89 each on average; Cl2's p orbital along the axis of Vzz holds 1.82 electrons, and the two across it 1.88 each on average. These counts move charge from anions to cations, so they compare only between sites with like neighbours, and to about 0.03 electron. In our tests an imbalance of under 0.2 electron followed the gradient poorly.", "The remaining notes are on the crystal's structure and ground state.", "The crystal's relaxation began in space group Fm-3m with 10 atoms in the primitive cell, and didn't keep that symmetry.", "The magnetic order is undecided, since a start with parallel spins from this structure ends lower.", "Against the structure on which the magnetic orders were first compared, the lowest one's relaxation strains the crystal by up to 3.0% and shifts atoms by up to 0.61 Å.", "Relaxed from the crystal's structure, a start with parallel spins ends as low or lower, so the magnetic order is in doubt."]}, "run_times": {"this_property": ["r²SCAN+rVV10 single point with electric field gradients (20 atoms, 64 k-points, spin-polarised): 26 s on 16 vCPUs (AMD EPYC).", "r²SCAN+rVV10 single point (20 atoms, 64 k-points, spin-polarised): 65 s on 16 vCPUs (Intel Xeon).", "Together these used 24 vCPU-minutes."]}}